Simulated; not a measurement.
{"formula": "C10H14CoN8O2", "space_group": "P-1", "property": "refractive index and optical absorption", "method": {"name": "r²SCAN+rVV10 by independent particles, moved to HSE06's gap, without excitons, local fields, phonons or spin–orbit coupling", "program": "dft", "known_error": "We have no test on magnets, and in our tests on 54 other crystals with direct gaps over 1.2 eV, it missed the refractive index measured below the gap by 3% on average."}, "notes": ["The onsets share the error of HSE06's gap. In our tests on 44 magnetic insulators of 3d metals, HSE06 missed the measured gap, mostly an edge of absorption, by 0.7 eV on average, and was usually too wide.", "The remaining notes are on the crystal's structure and ground state.", "Without a U, the gap in r²SCAN+rVV10 of a compound with moments on an open d shell can be several times too narrow.", "r²SCAN+rVV10 can choose the wrong magnetic order, or give one to a crystal that really has none."], "caution": "Some of these results are doubtful; see the notes after them.", "structure": {"cell": {"a": 6.21, "b": 7.332, "c": 8.101, "alpha": 101.73, "beta": 105.94, "gamma": 100.51}, "sites": [["Co", "1a", 0, 0, 0], ["C", "2i", 0.1539, 0.8078, 0.5353], ["C", "2i", 0.2146, 0.6447, 0.9046], ["C", "2i", 0.2352, 0.3341, 0.8788], ["C", "2i", 0.4434, 0.1223, 0.288], ["C", "2i", 0.4333, 0.6867, 0.4036], ["O", "2i", 0.2357, 0.1231, 0.2607], ["N", "2i", 0.1723, 0.7903, 0.956], ["N", "2i", 0.2091, 0.1818, 0.9052], ["N", "2i", 0.273, 0.4942, 0.8361], ["N", "2i", 0.39, 0.7943, 0.5573], ["H", "2i", 0.0395, 0.6643, 0.5037], ["H", "2i", 0.096, 0.8719, 0.4259], ["H", "2i", 0.1454, 0.896, 0.6574], ["H", "2i", 0.3831, 0.3061, 0.5636], ["H", "2i", 0.335, 0.5361, 0.3651], ["H", "2i", 0.378, 0.7472, 0.291], ["H", "2i", 0.5019, 0.0489, 0.1829]], "relaxed_in": "r²SCAN+rVV10", "starting_structure": "a measured one from the Crystallography Open Database"}, "values": {"refractive_index_at_long_wavelengths": 1.64, "electronic_permittivity": 2.69, "refractive_index_at_589_nm": 1.66, "refractive_index_at_589_nm_by_polarisation": {"at 17° from c": 1.55, "at 38° from a": 1.6, "at 10° from b": 1.81}, "birefringence_at_long_wavelengths": 0.248, "birefringence_at_589_nm": 0.264, "abbe_number": 49, "onset_of_direct_absorption_at_1_per_μm_eV": 5.11, "onset_above_band_gap_eV": 0.75, "onset_of_direct_absorption_at_10_per_μm_eV": 5.8, "direct_absorption_at_589_nm_per_μm": 0, "efficiency_of_an_ideal_solar_cell_0.5_μm_thick_by_direct_absorption_percent": 0.0}, "ground_state": {"method": "r²SCAN+rVV10", "program": "dft", "energy_above_hull_meV_per_atom": 226, "magnetic_order": "antiferromagnetic"}, "notes_on_the_results": {"notes": ["Every transition is moved up by 2.72 eV, which makes the least direct gap 4.38 eV, as in HSE06. The band gap in HSE06 is 4.35 eV, and without phonons nothing is absorbed between the two.", "The transition across r²SCAN+rVV10's least direct gap is forbidden or nearly so: its Kane energy 2|p|²/m is under 0.01 eV. The first transition at that point whose mean Kane energy is 1 eV or more lies 2.99 eV higher.", "Direct absorption that is under 1 per μm, but can still matter in a thick piece, begins at the least direct gap of 4.38 eV.", "Some polarisation reaches 1 per μm at 4.39 eV, but from 4.41 to 5.09 eV none does, and only at 5.76 eV do they all. The first polarisation lies at 41° from b and the last at 47° from b, 56° apart. In between, the strongest absorption falls back to 0.00 per μm, at 4.66 eV.", "Up to 11 eV, the mean ε₂, smoothed, has 5 peaks, of which the lowest in energy and the most prominent are 0.19 at 5.2 eV, 0.83 at 5.9 eV, 3.8 at 8.2 eV and 3.1 at 9.1 eV.", "The shift exceeds the gap that it corrects, so the strength of the absorption near the edge is uncertain. Where that absorption is strong, the index is uncertain too, even at long wavelengths. In a magnet one shift for all transitions is crude, and those within an ion's own shell, which colour many such crystals, are missing. Local fields would lower the index and the absorption most for light polarised perpendicular to its chains.", "A weaker band lies below the main absorption, and the onset at 1 per μm may be either's.", "The remaining notes are on the crystal's structure and ground state.", "Its volume ends 8% smaller and its cell's c ends 6% shorter than in the measured structure from which it began. The calculation leaves out thermal and zero-point expansion."]}, "run_times": {"this_property": ["HSE06 single point with band energies (70 atoms, 18 k-points, bands at 7 k-points, spin-polarised): 2.7 min on 32 vCPUs (AMD EPYC).", "r²SCAN+rVV10 single point with independent-particle optics, 2 runs (70 atoms, 60 k-points, spin-polarised): 4.1 min (1 k-point for the optics, 100 empty bands) and 61 min (175 empty bands) on 16 vCPUs (AMD EPYC).", "Together these used 19 vCPU-hours."]}}